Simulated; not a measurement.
{"formula": "MgGeO3", "space_group": "R-3", "property": "point defect", "of": {"defect": "interstitial H"}, "method": {"name": "DD-RSH-CAM supercell at one k-point, with the atoms held where r²SCAN left them after a search in PBEsol, and corrected for its size", "program": "VASP 6.6.1, with our DFT code for the band gap and the permittivities, and pydefect 0.10.1 for the correction", "known_error": "This sort of defect wasn't checked systematically, but donors' levels deeper than 0.1 eV were 0.4 eV from measured ones on average, and anion vacancies' 0.2 eV."}, "notes": ["Charges from +1 to −1 were calculated, in a supercell of 80 atoms whose images lie 9.9 Å apart. There, at one mean-value k-point, away from Γ, VASP relaxed ten defect structures with PBEsol, and then, with r²SCAN, the best at each charge that the defect held. A relaxation stops, often at its first step in the second functional, once it is predicted to gain under 4 meV more in the first or 8 meV in the second, and that gain is counted. One that runs out of steps may have up to 50 meV left. The size correction (after Kumagai and Oba) uses a static permittivity of 10.2.", "VASP then ran DD-RSH-CAM on four of the defect's structures and on the perfect cell, with the atoms held. Those are the states that were stable in r²SCAN or might become so, and the hybrid hasn't tested any other charge. The valence-band top is the perfect cell's highest level, moved by r²SCAN's step from its k-point to the true top, and the gap of 7.7 eV is DD-RSH-CAM's by our DFT code. DD-RSH-CAM's share of exact exchange falls from 100% at short range to 30% at long range, which is the inverse of the crystal's electronic permittivity, and is half way between at 0.3 Å.", "Only its likeliest places were calculated, so a lower one may have been missed. Only the nearest neighbours are listed, so longer bonds may be left out.", "In our tests on nine oxides of Zn, Cd or main-group metals, DD-RSH-CAM's gap was always wider than the measured one, by 0.7 eV on average. So this gap may be too wide, and levels may lie nearer one edge or both than is given.", "The remaining notes are on the crystal's structure and ground state.", "The measured crystal that matches it was made under high pressure, and may be only metastable at normal pressure.", "A real form can lie above another if it is made at high pressure or temperature. DFT can also misrank two forms, as r²SCAN puts rutile above anatase, and hcp Co above bcc.", "The gap in r²SCAN is typically 20 to 30% too narrow, by our tests."], "caution": "Some of these results are doubtful; see the notes after them.", "structure": {"cell": {"a": 4.943, "c": 13.749}, "sites": [["Mg", "6c", 0, 0, 0.1415], ["Ge", "6c", 0, 0, 0.3463], ["O", "18f", 0.0175, 0.3759, 0.9227]], "relaxed_in": "r²SCAN", "starting_structure": "a measured one from the Crystallography Open Database"}, "values": {"host_band_gap_eV": 7.68, "stable_charges": [1, -1], "transition_levels": [{"charges": "+1/-1", "above_valence_band_eV": 6.63, "below_conduction_band_eV": 1.05}]}, "ground_state": {"method": "r²SCAN", "program": "our DFT code", "energy_above_hull_meV_per_atom": 9, "magnetic_order": "none"}, "notes_on_the_results": {"notes": ["As the Fermi level rises through the gap, the defect's charge goes from +1 to −1. (+1/−1) lies 6.63 eV above the valence-band top and 1.05 eV below the conduction-band bottom. It takes more than one electron at once (negative U), and there the charge 0 lies 0.45 eV higher.", "Counting from the valence-band top, the study from r²SCAN's energies, in HSE06's gap of 5.9 eV, has (+1/0) at 5.01 eV; (0/−1) unsettled at 5.52 eV. That puts (+1/0) 0.93 eV below HSE06's conduction-band bottom. That study's energy at a charge of 0 isn't plain r²SCAN's, whose self-interaction tends to spread a carrier. The trapped electron's energy is taken from its orbital, as calculated in the same structure without that carrier. Not all of that study's levels are settled.", "At a charge of +1, it has 1 O at 1.01 Å. At a charge of −1, it has 1 Ge at 1.52 Å.", "With self-interaction taken out, the study in r²SCAN traps an electron 0.93 eV from the conduction-band bottom, at a charge of 0. Methods can differ by half an eV or more on such a carrier, even on one structure.", "The remaining notes are on the crystal's structure and ground state.", "The crystal lies 9 meV per atom above another structure of this formula, a measured one (COD 9000963) in space group C2/c."]}, "run_times": {"this_property": ["Our DFT code, r²SCAN DFPT permittivity and Born charges with their ground state (10 atoms, 100 k-points, further k-points of its own for the field's response): 8 s on 16 vCPUs (AMD EPYC).", "Our DFT code, RPA@r²SCAN dielectric matrix at one q-point with its ground state (10 atoms, 9 k-points, 870 empty bands, 150 eV screening cutoff): 17 s on 4 vCPUs (AMD EPYC).", "Our DFT code, DD-RSH-CAM single point (10 atoms, 4×4×4 k-mesh): 16 s on 16 vCPUs (AMD EPYC).", "Our DFT code, DD-RSH-CAM's screened stand-in single point with band energies (10 atoms, 4×4×4 k-mesh, bands at 2 k-points): 27 s on 16 vCPUs (AMD EPYC).", "Our DFT code, r²SCAN single point (10 atoms, 100 k-points): 6 s on 4 vCPUs (AMD EPYC).", "Our DFT code, HSE06 single point with band energies (10 atoms, 4×4×4 k-mesh, bands at 2 k-points): 13 s on 16 vCPUs (AMD EPYC).", "Our DFT code, r²SCAN single point with band energies (10 atoms, 6×6×6 k-mesh, bands at 4 k-points): 7 s on 4 vCPUs (AMD EPYC).", "Our DFT code, r²SCAN DFPT Γ-point phonons, permittivity and Born charges with their ground state (10 atoms, 100 k-points, further k-points of its own for the field's response): 8 s on 16 vCPUs (AMD EPYC).", "pydefect, finite-size charge corrections, 17 runs: 2 to 3 s each on 4 vCPUs, summing to 47 s.", "Its runs, timed or not, include those on the perfect crystal, and the semilocal search for the defect's structures."]}}